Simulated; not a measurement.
{"formula": "CaRhSn3", "space_group": "I4mm", "property": "optical response and colour of a metal", "method": {"name": "r²SCAN", "program": "dft", "known_error": "In our tests on 21 metals, its reflectance near 633 nm missed the measured one by 4 percentage points in the median, but by 19 to 28 in copper, TiN and AuAl₂, and in an earlier test by 38 in VN."}, "notes": ["The spectrum is that of independent particles, without local fields or spin–orbit coupling. The free electrons' damping isn't calculated, but taken as 0.1 eV. The transitions between bands are smeared by 0.1 eV, and their lifetimes, which would smooth peaks and dips, are left out.", "A reflectance is a flat surface's at normal incidence, and the colour is that of its mirror reflection in daylight. They and ε are means over polarisations. The film is free-standing and has that mean ε, and the sunlight is AM1.5G. The sphere is far smaller than the wavelength, and a value for a range is a mean over photon energy.", "The lowest plasmon is taken as the first energy at which ε₁ rises through zero with an ε₂ under 2, or under 5 if that zero is sharp. The strongest peak of energy loss can lie far higher. Over 8 eV ε₁ often grazes zero, so the plasmon can be many eV wide, and another zero could have counted. Its energy hasn't been tested against measurement."], "values": {"unscreened_plasma_energy_of_free_electrons_eV": 4.02, "least_unscreened_plasma_energy_over_polarisations_eV": 3.7, "polarisation_of_plasmon_and_onset": "along c", "lowest_plasmon_eV": 13.38, "interband_onset_eV": null, "reflectance_percent": {"450 nm": 54, "550 nm": 55, "633 nm": 53, "650 nm": 54}, "permittivity_at_633_nm": {"ε1": -0.63, "ε2": 18}, "interband_ε2": {"0.5 eV": 57, "0.75 eV": 40, "1 eV": 55, "1.25 eV": 40, "1.5 eV": 20, "2 eV": 18, "3 eV": 12, "5 eV": 7.3}, "plasmonic_quality_−ε1/ε2_at_633_nm": 0.04, "colour_CIELAB": {"L*": 79, "a*": -2, "b*": 0, "C*": 2}, "sunlight_absorbed_by_an_opaque_piece_percent": 38, "daylight_through_a_10_nm_film_percent": 24, "width_of_hyperbolic_range_eV": 0.0, "absorption_of_a_small_sphere_in_water_um2_per_um3": {"400 to 700 nm": 17, "700 to 1350 nm": 4.8}, "mean_interband_ε2_from_800_to_2500_nm": 42}, "structure": {"cell": {"a": 4.746, "c": 11.071}, "sites": [["Ca", "2a", 0, 0, 0], ["Rh", "2a", 0, 0, 0.3467], ["Sn", "2a", 0, 0, 0.574], ["Sn", "4b", 0, 0.5, 0.2495]], "relaxed_in": "r²SCAN", "starting_structure": "a calculated one from the Alexandria database"}, "ground_state": {"method": "r²SCAN", "program": "dft", "energy_above_hull_meV_per_atom": 76, "magnetic_order": "none"}, "notes_on_the_results": {"notes": ["The free electrons' plasma energy is 4.02 eV (3.7 across c and 4.6 along c). The plasmon is given for light polarised along c, where the crystal conducts best. That polarisation's ε₁ first rises through zero at 1.49 eV, but with an ε₂ of 20 that is too damped to count as a plasmon. The lowest zero that is sharp, or has little loss, is the plasmon at 13.38 eV.", "Up to 8 eV, the mean ε₂ of the transitions between bands has a local peak of 61 at 1.1 eV. For light polarised along c, the ε₂ of the transitions between bands is already over 1 at 0.3 eV, the lowest energy that is looked at, so no onset is given. A clear window, in which it stays under 1 just above the plasmon, is looked for only where the plasmon lies under 5 eV.", "At 633 nm, by axis, ε is −2.8 + 14i across c and 3.8 + 25i along c. Depending on the polarisation, it reflects 52% across c and 55% along c, a contrast of 2 points by the unrounded values.", "The absorption of a small sphere of it in water has no strong, clear peak between 0.5 and 5 eV, but rises to 72 μm² per μm³ by 5 eV. The sphere's plasmon needs ε₁ near −3.5 and a small ε₂.", "From 1.50 eV to 2.10 eV, ε₁ is negative for one polarisation and positive for another, and that is the widest of several such stretches. But to count as hyperbolic it has to be larger in size than ε₂ in both, and no such range is 0.05 eV wide. Within that stretch it comes nearest at 1.76 eV, where ε is −7.8 + 13i across c and 5.3 + 21i along c."]}, "run_times": {"this_property": ["r²SCAN single point with independent-particle optics (5 atoms, 512 k-points, 82 bands, k·p interpolation between the k-points): 59 s on 4 vCPUs (AMD EPYC)."]}}